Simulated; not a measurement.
{"kind": "a ferroelectric domain wall's energy and its barrier to moving", "material": "PbTiO₃", "phase": "the tetragonal perovskite (P4mm), whose non-polar parent is cubic", "condition": "on its own relaxed lattice", "wall": "180° wall on (110)", "method": "Plane-wave PAW DFT at 0 K, with no applied field and no zero-point energy, in our DFT code, whose builds are named with the runs below. The main method is r²SCAN+rVV10, on whose forces the structures were relaxed. The periodic cell has 55 sites and two walls, and is 30 Å long. Its first two vectors are the single domain's, and its third was free. The two domains were joined at a plane and relaxed, from 2 starts. The learned potential PET-MAD then relaxed 15 shaken or shifted copies of one wall, and found no other low form that passed our tests. The step is a climbing elastic band of 5 images, on which one wall moves by 2.74 Å to its next like place, everywhere at once. PET-MAD relaxed 4 starting paths, and DFT 2 of them, with steps that the potential proposed. All that was done again in r²SCAN and PBEsol, each from its own relaxed crystal. The values in LDA and HSE06 are single points on the main method's structures, which tend to agree better than separate relaxations would. In one test such points' barriers in the LDA and HSE06 changed by 15 mJ/m² with the cell's length, or about a fifth of a typical 180° wall's. Our DFT code's energies are on a 6×4×1 k-mesh through Γ, where the relaxations had it shifted, at a cutoff of 540 eV (510 in HSE06). Its search for lower electronic states was on for each of those points, which were closed shells, without spin. A real wall moves far more easily, by small nuclei and with the help of heat.", "numerical_checks": "In a few early wurtzites and PbTiO₃, VASP's wall energies and barriers on the same structures lay within 3% of these. In 19 walls a search three times as wide changed no energy by over 0.1%, and lowered no barrier by over 3.4 mJ/m² (7%). In short cells of 17 wurtzites and PbTiO₃ the RPA's wall energies lay 3 to 14% over r²SCAN's, and its barriers within 9%. In AgI, CuI and CuBr its energies were 25 to 290% higher, and its barriers up to 41%. In nine fluorites its energies lay within 3%, but for the Pbca wall's, which were about 10 mJ/m² (35 to 71%) lower, and its barriers were up to 54% higher. In longer cells GaN's values moved by under 1%, and the energy and barrier of PbTiO₃'s 90° wall by 1.5 and 11%.", "series": ["Domain walls in PbTiO₃, on its own relaxed lattice, changing the wall", "The 180° wall on (110), in bulk PbTiO₃ that is strained across its polar axis, changing the biaxial strain", "The 180° wall on (110), in crystals of the perovskite family on their own lattices, changing the crystal"], "lab_check": "No measured barrier or binding energy was found, nor any directly measured wall energy, so those are unchecked. The check on walls' widths was missed. In the main method PbTiO₃'s 90° wall has a width 2ξ of 3.5 Å, against 10 to 15 Å imaged at room temperature (65 to 77% less), and its energy of 70 mJ/m² is 40% above an estimate from those images (both as quoted in arXiv:cond-mat/0109257). Its 180° wall on SrTiO₃'s lattice goes from −90% to +90% in 1.4 cells, against 2 to 3 (arXiv:2209.01912). BaTiO₃'s 90° wall couldn't be compared, since its unstrained tetragonal phase is unstable at 0 K. PbTiO₃'s c/a is 1.086 in the main method and 1.167 in plain r²SCAN, against 1.064 at room temperature (2 and 10% more; doi:10.1107/S2052520616005114). Fe paired with an oxygen vacancy pins walls more than Nb does, as the hardening of PZT suggests (PMC5458888).", "wall_energy_mJ_per_m2": {"r²SCAN+rVV10": 192.7, "r²SCAN": 262.4, "PBEsol": 197.1, "LDA": 192.8, "HSE06": 207.3}, "barrier_to_one_step_mJ_per_m2": {"r²SCAN+rVV10": 112.2, "r²SCAN": 350.3, "PBEsol": 158.7, "LDA": 126.7, "HSE06": 140.1}, "agreement": "The methods agree on the sign of the wall's energy, and span 27% of the largest value. The methods agree on the sign of the barrier, and span 68% of the largest value.", "frame": "The wall lies in the xy plane, with the domain A above it and B below, and a step moves it upwards, so that B grows. From the non-polar parent, A's cations are shifted against its anions towards +x, and B's towards −x, and at a 90° wall both towards +z as well. A row is a line of atoms along x.", "in_r²SCAN+rVV10": {"single_domain": {"lattice_Å": {"a": 3.875, "c": 4.21}, "change_of_polarisation_as_the_wall_passes_by_Berry_phases_µC_per_cm2": 193.3}, "expansion_across_the_wall_pm": 1, "offset_of_A's_Ti_lattice_from_B's_along_x_and_y_pm": [38, 0], "width_2ξ_of_a_tanh_profile_Å": 2.7, "largest_polar_shift_along_y_in_the_wall_Å": 0.01, "rows_across_the_wall": {"columns": "element, height above the wall (Å), shift along x (Å) from the middle of its 12 or 6 oxygens", "rows": ["Pb -6.9 -0.523", "Ti -6.9 -0.354", "Pb -4.1 -0.516", "Ti -4.1 -0.347", "Pb -1.4 -0.374", "Ti -1.4 -0.290", "Pb 1.4 0.372", "Ti 1.4 0.290", "Pb 4.1 0.515", "Ti 4.1 0.346", "Pb 6.8 0.519", "Ti 6.8 0.354"]}, "bonds_and_charges": {"about": "An ion's neighbours are the counter-ions within 1.27 times the mean of its three shortest bonds.", "in_a_domain": {"Pb": {"ions_by_number_of_neighbours": {"8": 1}, "shortest_mean_longest_bond_Å": [2.501, 2.644, 2.787], "least_and_most_Bader_charge": [1.43, 1.43]}, "Ti": {"ions_by_number_of_neighbours": {"5": 1}, "shortest_mean_longest_bond_Å": [1.764, 1.929, 1.971], "least_and_most_Bader_charge": [2.3, 2.3]}, "O": {"least_and_most_Bader_charge": [-1.27, -1.19]}}, "within_2.9_Å_of_the_wall": {"O": {"least_and_most_Bader_charge": [-1.27, -1.2]}, "Pb": {"ions_by_number_of_neighbours": {"12": 2}, "shortest_mean_longest_bond_Å": [2.512, 2.838, 3.198], "least_and_most_Bader_charge": [1.44, 1.44]}, "Ti": {"ions_by_number_of_neighbours": {"5": 2}, "shortest_mean_longest_bond_Å": [1.789, 1.928, 1.987], "least_and_most_Bader_charge": [2.3, 2.3]}}, "the_same_at_the_top_of_the_step": {"Pb": {"ions_by_number_of_neighbours": {"9": 2, "12": 1}, "shortest_mean_longest_bond_Å": [2.436, 2.758, 3.095], "least_and_most_Bader_charge": [1.43, 1.43]}, "Ti": {"ions_by_number_of_neighbours": {"5": 2, "6": 1}, "shortest_mean_longest_bond_Å": [1.787, 1.954, 2.111], "least_and_most_Bader_charge": [2.3, 2.33]}, "O": {"least_and_most_Bader_charge": [-1.29, -1.2]}}}, "step": {"wall's_area_in_the_cell_Å2": 23.1, "images'_energies_meV": [0, 33, 161, 69, 17, 1, 0], "share_of_the_step's_dipole_by_formal_charges": [0.0, 0.16, 0.5, 0.73, 0.9, 0.99, 1.0], "furthest_move": "Pb, by 0.59 Å"}}, "in_r²SCAN": {"lattice_Å": {"a": 3.842, "c": 4.484}, "change_of_polarisation_as_the_wall_passes_by_Berry_phases_µC_per_cm2": 233.1, "width_2ξ_Å": 2.4}, "in_PBEsol": {"lattice_Å": {"a": 3.857, "c": 4.276}, "change_of_polarisation_as_the_wall_passes_by_Berry_phases_µC_per_cm2": 204.2, "width_2ξ_Å": 2.5}, "band_edges": {"about": "On the k-mesh, with the potentials lined up in the middles of the domains.", "r²SCAN+rVV10": {"gap_of_a_single_domain_eV": 2.038, "gap_of_the_cell_with_walls_eV": 2.051, "shifts_of_its_valence_and_conduction_edges_eV": [-0.04, -0.02]}, "HSE06": {"gap_of_a_single_domain_eV": 2.92, "gap_of_the_cell_with_walls_eV": 2.919, "shifts_of_its_valence_and_conduction_edges_eV": [-0.04, -0.04]}}, "structure_in_r²SCAN+rVV10": {"about": "The atoms within 5.5 Å of the plane where the domains were joined, in Å.", "cell": [[4.21, 0.0, 0.0], [0.0, 5.48, 0.0], [0.0, 2.74, 30.157]], "atoms": ["O 2.246 1.264 -5.483", "O 2.246 4.010 -5.482", "Pb -0.383 2.638 -4.104", "Ti 1.893 -0.102 -4.107", "O 0.121 -0.102 -4.081", "O 2.246 4.012 -2.743", "O 2.247 1.263 -2.744", "Pb -0.322 -0.099 -1.417", "Ti 1.885 2.638 -1.357", "O 0.096 2.635 -1.398", "O 2.079 1.264 0.000", "O 2.077 4.004 0.005", "Pb 0.266 2.641 1.424", "Ti 2.270 5.378 1.363", "O -0.151 5.376 1.405", "O 1.908 4.003 2.750", "O 1.909 1.272 2.748", "Pb 0.329 5.378 4.108", "Ti 2.263 2.638 4.114", "O -0.176 2.638 4.082", "O 1.912 1.269 5.487", "O 1.912 4.005 5.488"]}, "run_times": ["r²SCAN+rVV10 relaxation of the unit cell in our DFT code, with starts or steps proposed by the learned potential PET-MAD, and its Berry phases (5 atoms): 31 s on 8 vCPUs (AMD EPYC).", "r²SCAN+rVV10 relaxations and elastic bands of a clean wall in our DFT code, with starts or steps proposed by the learned potential PET-MAD (55 atoms): 1,350 s on 8 vCPUs (AMD EPYC).", "r²SCAN+rVV10 single points in our DFT code, with a search for lower electronic states (55 atoms): 260 s on 8 vCPUs (AMD EPYC).", "LDA single points in our DFT code, with a search for lower electronic states (55 atoms): 78 s on 8 vCPUs (AMD EPYC).", "HSE06 single points in our DFT code, with a search for lower electronic states (55 atoms): 37 s on one H200.", "r²SCAN relaxation of the unit cell in our DFT code, with starts or steps proposed by the learned potential PET-MAD, and its Berry phases (5 atoms): 49 s on 8 vCPUs (AMD EPYC).", "r²SCAN relaxations and elastic bands of a clean wall in our DFT code, with starts or steps proposed by the learned potential PET-MAD (55 atoms): 1,368 s on 8 vCPUs (AMD EPYC).", "r²SCAN single points in our DFT code, with a search for lower electronic states (55 atoms): 254 s on 8 vCPUs (AMD EPYC).", "PBEsol relaxation of the unit cell in our DFT code, with starts or steps proposed by the learned potential PET-MAD, and its Berry phases (5 atoms): 38 s on 8 vCPUs (AMD EPYC).", "PBEsol relaxations and elastic bands of a clean wall in our DFT code, with starts or steps proposed by the learned potential PET-MAD (55 atoms): 1,127 s on 8 vCPUs (AMD EPYC).", "PBEsol single points in our DFT code, with a search for lower electronic states (55 atoms): 77 s on 8 vCPUs (AMD EPYC)."]}